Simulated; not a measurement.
{"formula": "MgPt2In2", "space_group": "Pmmn", "property": "orbital make-up of the electronic states", "method": {"name": "r²SCAN, with Löwdin's projections of the states", "program": "our DFT code", "known_error": "In our tests on 61 crystals, our DFT code and VASP agreed within 0.05 eV on a centre and 1 point on a share nine times in ten, but another choice of orbitals often changes a share by 10 to 60% of itself, and typically moves a centre by 0.1 eV, or by 0.3 for an early metal's d and 0.7 for a metal's p."}, "notes": ["Our DFT code projects the states on free atoms' orbitals, made orthogonal by Löwdin's method, and our own script averages over energy, so counts and shares are approximate.", "A shell's centre is the mean energy of the middle 80% of its filled states, over all its element's atoms, and its marks are the means around their 10% and 90% points. Its count includes its share of the bonds, so a formally empty shell has one too.", "Energies are from the Fermi level, and states are counted down to −12 eV, or −17 for In 5s and In 5p. A shell may have gaps between its marks, so its centre is a mean and needn't be a level. Weight in a distant band can pull a mark far out, and the centre too.", "Densities of states are of both spins, and are converged to about 5%, except beside narrow peaks and in dips. Those at the Fermi level are averaged over about 0.1 eV, so beside a steep edge they take in its tail.", "The rest of the states lies in shells that aren't named, such as most elements' outer s, or in no orbital, as between the atoms. Most metals' empty p shells aren't projected on, so their neighbours' counts and shares take in part of that weight.", "These states are calculated without spin–orbit coupling, which would split In 5p and Pt 5d."], "values": {"filled_shells": {"Pt 5d": {"electrons_per_atom": 9.2, "centre_eV": -3.39, "lower_mark_eV": -4.9, "upper_mark_eV": -2.0}, "In 5s": {"electrons_per_atom": 1.2, "centre_eV": -6.09, "lower_mark_eV": -8.7, "upper_mark_eV": -1.5}, "In 5p": {"electrons_per_atom": 2.2, "centre_eV": -3.56, "lower_mark_eV": -7.2, "upper_mark_eV": -0.5}}, "states_at_the_fermi_level_per_eV_per_atom": 0.4, "mean_states_per_eV_per_atom_in_ranges_from_the_fermi_level": {"−1.5 to 0 eV": 0.36, "−0.3 to 0 eV": 0.41, "0 to 0.3 eV": 0.39, "0 to 1.5 eV": 0.3}, "shares_at_the_fermi_level_percent": {"In 5p": 44, "Pt 5d": 30, "In 5s": 8, "the rest": 18}, "states_at_the_fermi_level_per_eV_per_atom_of_its_element": {"Pt 5d": 0.3, "In 5s": 0.08, "In 5p": 0.44}}, "structure": {"origin_choice": 2, "cell": {"a": 4.474, "b": 4.478, "c": 9.728}, "sites": [["Mg", "2a", 0.25, 0.25, 0.1705], ["Pt", "2b", 0.25, 0.75, 0.001], ["Pt", "2b", 0.25, 0.75, 0.3343], ["In", "2a", 0.25, 0.25, 0.4971], ["In", "2a", 0.25, 0.25, 0.8279]], "relaxed_in": "r²SCAN", "starting_structure": "a calculated one from the Alexandria database"}, "ground_state": {"method": "r²SCAN", "program": "our DFT code", "energy_above_hull_meV_per_atom": 47, "magnetic_order": "none"}, "notes_on_the_results": {"notes": ["Within 1.5 eV of the Fermi level the density of states, per eV and atom and averaged over about 0.1 eV, is highest (0.41) at −0.20 eV. Within 1.5 eV of the Fermi level it is lowest (0.21) at the upper end of that range."]}, "run_times": {"this_property": ["Our DFT code, r²SCAN single point with density of states (10 atoms, 256 k-points, 1,575-point k-mesh for the density of states): 25 s on 16 vCPUs (AMD EPYC)."]}}